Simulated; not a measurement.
{"property": "adsorption energy", "adsorbate": "MeOH", "adsorbate_name": "methanol", "adsorbate_formula": "CH4O", "surface": "bare RuAl(110)", "series": ["Adsorption of water and the alcohols, ROH, on bare RuAl(110), changing the group R", "Adsorption of MeOH on bare silicides and aluminides, changing the compound"], "definition": "The energy of the slab with one adsorbate, less those of the relaxed clean slab and the free adsorbate, so that a negative one means binding. It has no zero-point, thermal or spin–orbit term.", "method": "Plane-wave PAW DFT, with a dipole correction and Gaussian smearing of 0.2 eV, extrapolated to none. r²SCAN+rVV10 relaxed the slabs at a cutoff of 570 eV with a shifted 2×2 mesh, and their energies are single points with a Γ-centred 3×3 mesh. rev-vdW-DF2, vdW-DF2 and RPBE each relaxed the lowest structure and its references again, with no search of its own (so a looser form may be lower in it) and with the slab scaled to its own lattice, at 510 eV (570 for vdW-DF2). The free adsorbate is in a box, at Γ with 0.01 eV of smearing. The DFT code's cutoffs are the middle of a smooth edge, and its single points have its search for lower electronic states. The slab's runs have no spin, though r²SCAN+rVV10 would lower the clean one's free energy at this smearing by 0.04 eV by making it magnetic, which is probably an artefact.", "slab": "The slab was cut from the bulk crystal, with 4 atomic layers. The lowest 2 are held at the bulk's places. Its cell has 32 Ru and 32 Al, and one adsorbate on one side, which is 1.00 per nm².", "search": "The learned potential PET-MAD with D3 and another learned potential proposed poses from 208 starts and 48 further moves. DFT took a few steps in 10 trials, and went on to relax 5. The search was for the whole molecule, and didn't look for its reactions, whose products may lie much lower. Starts were put in contact, so a barrier may lie between the gas and a structure here.", "known_errors": "Against 16 measured energies of NH₃ and small organic molecules on Cu, Ag, Au and Pt, r²SCAN+rVV10 failed our check. It missed them by 0.22 eV on average (31% of their mean), always binding too strongly, and changes between like cases by 0.22 eV (42%). The other methods' errors in the energies were 11% in rev-vdW-DF2, 34% in vdW-DF2 and 55% in RPBE (4 cases). Against the RPA on its own structures, on Cu, Ru, Mo and TiN, r²SCAN+rVV10 bound molecules more strongly by 0.42 eV on average (44%, in 38 cases), and atoms and radicals by 0.45 eV (12%, in 17). rev-vdW-DF2 did so by 21% and 13%. In 70 random cases, two searches that were at least as thorough as this one differed by over 0.05 eV in five (by up to 1.2 eV, or about 50%), and in a sixth only one of them found a minimum with the molecule whole. So a lower structure is missed in a few per cent or more. In 25 cases, 1.3 to 2 times the area moved the energy by 0.02 eV on average (1%), and 0.19 at most. On ten metallic faces two more held layers moved CO's and O's energies by 0.06 eV on average (2%), and by 0.13 at most.", "adsorption_energy_eV": {"r²SCAN+rVV10": -0.82, "rev-vdW-DF2": -0.7, "vdW-DF2": -0.53, "RPBE": -0.2}, "agreement": "The 4 functionals agree on the sign. They span 0.62 eV, or 76% of r²SCAN+rVV10's value.", "in_r²SCAN+rVV10": {"geometry": {"about": "A bond here is a distance within 0.4 Å of the sum of two covalent radii, or 0.3 Å with H.", "binding": "Its O is bonded to 1 Ru of the surface.", "bonds_to_the_surface": {"adsorbate O (which had bonds to 1 C and 1 H) to surface Ru": {"ang": [2.26], "bond_index_ICOBI": [0.2]}}, "height_of_its_lowest_O_over_the_outermost_Al_and_Ru_ang": 2.36, "its_most_changed_bonds_free_and_adsorbed_ang": {"C–O": [[1.42, 1.437]], "C–H": [[1.095, 1.089], [1.088, 1.091], [1.095, 1.093]], "O–H": [[0.96, 0.965]]}, "angles_free_and_adsorbed_deg": {"at its bonded O": [[108.1], [109.8]]}, "largest_move_in_the_slab_but_for_H_ang": {"Ru": 0.11}, "shortest_distance_to_its_periodic_images_ang": 8.11}, "parts_of_the_energy_eV": {"straining_the_slab": 0.04, "straining_the_adsorbate": 0.01, "joining_the_two_in_those_shapes": -0.87}, "rVV10's_term_within_the_whole_eV": -0.2, "bader_charges_e": {"net_on_the_adsorbate's_atoms": 0.02, "at_its_closest_bonds_before_and_after": {"adsorbate O (which had bonds to 1 C and 1 H)": [-1.11, -1.14], "surface Ru": [-1.84, -1.6]}}, "dipole_of_the_free_adsorbate_debye": 1.6, "work_function_clean_and_covered_eV": [4.82, 4.03], "d_band_centre_of_the_clean_site_from_the_fermi_level_eV": {"Ru": -0.92}, "vibrations": {"about": "Harmonic and unscaled. The slab is fixed but for atoms bonded to the adsorbate (unless 6.5 or more times as heavy as their partner), so some modes are partly the slab's. The zero-point change is with all of it fixed. The adsorbed list has only modes with over 12% of their kinetic energy on the adsorbate. Modes against the surface are rough, and those under 100 cm⁻¹ aren't listed.", "free_per_cm": [3829, 3113, 3035, 2982, 1507, 1494, 1472, 1373, 1172, 1082, 1041, 301], "adsorbed_per_cm": [3748, 3118, 3085, 3001, 1488, 1474, 1453, 1335, 1167, 1067, 1004, 468, 276, 202, 183, 150, 124], "change_of_zero_point_energy_on_adsorption_eV": 0.05}, "other_relaxed_structures": [{"binding": "Its O is bonded to 1 Al of the surface.", "closest_bonds": ["adsorbate O (which had bonds to 1 C and 1 H) to surface Al, 2.08 Å"], "energy_from_the_same_zero_eV": -0.55}], "structure": {"about": "In Å, from the slab's nearest atom, with z along the outward normal.", "cell_ang": [[11.907, 0.0, 0.0], [-5.954, 8.42, 0.0], [0.0, 0.0, 23.0]], "adsorbate": ["C 0.85 -0.61 3.11", "O -0.08 0.08 2.25", "H 0.80 -1.69 2.95", "H 1.84 -0.25 2.83", "H 0.64 -0.36 4.15", "H -0.98 -0.20 2.46"], "nearest_atoms_of_the_slab": ["Ru 0.00 0.00 0.00", "Ru 3.00 0.00 -0.13", "Al 1.49 -2.10 -0.14", "Al -1.50 -2.09 -0.13", "Ru -3.02 0.00 -0.13", "Al -1.50 2.10 -0.12", "Al 1.49 2.10 -0.13", "Ru -0.01 -4.20 -0.12", "Al 4.47 -2.11 -0.11", "Ru 2.97 -4.21 -0.11"]}}, "as_the_other_functionals_relaxed_it": {"rev-vdW-DF2": {"lattice_longer_by_percent": 0.5, "bond_from_its_O_to_Ru_ang": 2.28}, "vdW-DF2": {"lattice_longer_by_percent": 2.7, "bond_from_its_O_to_Ru_ang": 2.42}, "RPBE": {"lattice_longer_by_percent": 1.5, "bond_from_its_O_to_Ru_ang": 2.42}}, "orbital_levels_from_the_vacuum_eV": {"about": "An empty level within 1.2 eV of the vacuum is left out.", "r²SCAN+rVV10": {"free_adsorbate": {"highest_filled": -6.6}}}, "runs_below": "They are those on the slab with its adsorbate, and any that ran out of memory. The references' had like inputs, and are left out with their warnings. The first steps were stopped after six on purpose, which the DFT code can call a failure.", "run_times": ["relaxations with a learned potential, and not DFT (70 atoms): 26 s on one shared H100.", "search for poses with the learned potential PET-MAD-S 1.6.0 and D3 (70 atoms): 460 s on 16 vCPUs (Intel Xeon).", "r²SCAN+rVV10 first steps from several poses in the DFT code, 3 runs (70 atoms): 596 to 1,296 s each on 8 vCPUs (Intel Xeon).", "r²SCAN+rVV10 relaxation, 4 runs (70 atoms): 56 to 289 s each on 8 vCPUs (AMD EPYC, Intel Xeon).", "r²SCAN+rVV10 forces at displaced structures, for vibrations, in the DFT code (70 atoms): 2,006 s on 8 vCPUs (Intel Xeon).", "r²SCAN+rVV10 single point, 2 runs (70 atoms): 238 to 431 s each on 8 vCPUs (AMD EPYC).", "rev-vdW-DF2 relaxation (70 atoms): 72 s on 8 vCPUs (AMD EPYC).", "rev-vdW-DF2 single point (70 atoms): 71 s on 8 vCPUs (AMD EPYC).", "vdW-DF2 relaxation (70 atoms): 163 s on 8 vCPUs (AMD EPYC).", "vdW-DF2 single point (70 atoms): 55 s on 8 vCPUs (AMD EPYC).", "RPBE relaxation (70 atoms): 80 s on 8 vCPUs (AMD EPYC).", "RPBE single point (70 atoms): 88 s on 8 vCPUs (Intel Xeon)."]}